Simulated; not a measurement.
{"formula": "KAgHgBr5", "space_group": "C2/c", "property": "orbital make-up of the electronic states", "method": {"name": "r²SCAN+rVV10, with Löwdin's projections of the states", "program": "our DFT code", "known_error": "In our tests on 61 crystals, our DFT code and VASP agreed within 0.05 eV on a centre and 1 point on a share nine times in ten, but another choice of orbitals often changes a share by 10 to 60% of itself, and typically moves a centre by 0.1 eV, or by 0.3 for an early metal's d and 0.7 for a metal's p."}, "notes": ["Our DFT code projects the states on free atoms' orbitals, made orthogonal by Löwdin's method, and our own script averages over energy, so counts and shares are approximate.", "A shell's centre is the mean energy of the middle 80% of its filled states, over all its element's atoms, and its marks are the means around their 10% and 90% points. Its count includes its share of the bonds, so a formally empty shell has one too.", "Energies are from the Fermi level, and states are counted down to −12 eV, or −17 for K 3p, Hg 5d and Br 4p. A shell may have gaps between its marks, so its centre is a mean and needn't be a level. Weight in a distant band can pull a mark far out, and the centre too.", "Densities of states are of both spins, and are converged to about 5%, except beside narrow peaks and in dips. Those at the Fermi level are averaged over about 0.1 eV, so beside a steep edge they take in its tail.", "The empty d shell of K isn't projected on, though those of Ca, Sr and Ba are. So the other atoms' figures take in part of that weight, and can read up to about a fifth higher than they would beside one of those three.", "The rest of the states lies in shells that aren't named, such as most elements' outer s, or in no orbital, as between the atoms. Most metals' empty p shells aren't projected on, so their neighbours' counts and shares take in part of that weight.", "These states are calculated without spin–orbit coupling, which would split Br 4p and Hg 5d.", "The remaining notes are on the crystal's structure and ground state.", "By the formula's charges, there are holes on its Ag, its Hg or its anions, which r²SCAN+rVV10 may spread too far. So the real crystal may have moments or a gap, as most other salts with such holes do in our calculations."], "values": {"filled_shells": {"K 3p": {"electrons_per_atom": 6.0, "centre_eV": -12.53, "lower_mark_eV": -12.6, "upper_mark_eV": -12.5}, "Ag 4d": {"electrons_per_atom": 9.6, "centre_eV": -3.44, "lower_mark_eV": -4.6, "upper_mark_eV": -1.5}, "Hg 5d": {"electrons_per_atom": 10.0, "centre_eV": -6.14, "lower_mark_eV": -6.4, "upper_mark_eV": -4.7}, "Br 4p": {"electrons_per_atom": 5.5, "centre_eV": -1.96, "lower_mark_eV": -4.4, "upper_mark_eV": -0.7}}, "states_at_the_fermi_level_per_eV_per_atom": 0.23, "mean_states_per_eV_per_atom_in_ranges_from_the_fermi_level": {"−1.5 to 0 eV": 1.07, "−0.3 to 0 eV": 0.28, "0 to 0.3 eV": 0.21, "0 to 1.5 eV": 0.083}, "shares_at_the_fermi_level_percent": {"Br 4p": 72, "Ag 4d": 23, "Hg 5d": 2, "the rest": 3}, "states_at_the_fermi_level_per_eV_per_atom_of_its_element": {"Ag 4d": 0.42, "Hg 5d": 0.036, "Br 4p": 0.26}}, "structure": {"cell": {"a": 8.462, "b": 13.302, "c": 9.829, "beta": 110.8}, "sites": [["K", "4e", 0, 0.3232, 0.25], ["Ag", "4a", 0, 0, 0], ["Hg", "4e", 0, 0.6636, 0.25], ["Br", "4e", 0, 0.0675, 0.25], ["Br", "8f", 0.0889, 0.2187, 0.58], ["Br", "8f", 0.1795, 0.4707, 0.9477]], "relaxed_in": "r²SCAN+rVV10", "starting_structure": "a calculated one from the Alexandria database"}, "ground_state": {"method": "r²SCAN+rVV10", "program": "our DFT code", "energy_above_hull_meV_per_atom": 57, "magnetic_order": "none"}, "notes_on_the_results": {"notes": ["Within 1.5 eV of the Fermi level the density of states, per eV and atom and averaged over about 0.1 eV, is highest (2.12) at −1.45 eV. It stays above half of that from −2.43 to −1.02 eV, which reaches beyond those 1.5 eV. Within 1.5 eV of the Fermi level it is lowest (0.000) at +1.30 eV."]}, "run_times": {"this_property": ["Our DFT code, r²SCAN+rVV10 single point with density of states (16 atoms, 144 k-points, 700-point k-mesh for the density of states): 1.7 min on 16 vCPUs (Intel Xeon)."]}}